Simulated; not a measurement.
{"material": "amorphous Si₄₀Te₆₀", "nominal_atomic_percent": {"Si": 40.0, "Te": 60.0}, "how_its_cells_were_made": "A learned potential (a NEP) cooled 6 melts of about 100 atoms (starting temperature 1200 K) at 0.7 K/ps, under 0.3 GPa, and another, PET-MAD, annealed them. VASP, in r²SCAN+rVV10 without spin, then relaxed each glass's atoms and volume at 0 K. The melts were cooled under a load, which was chosen to bring six trial glasses near their measured densities. So fast a quench leaves more disorder than a real glass has, and the composition may really crystallise or unmix.", "cell": "Number 2 of 6. One cell's values scatter about the glass's.", "atoms_in_the_cell": {"Si": 40, "Te": 60}, "structure": {"method": "A learned potential's quench, last relaxed in r²SCAN+rVV10 by our DFT code.", "cubic_cell_side_angstrom": 15.063, "positions_angstrom": {"Si": [[8.8, 10.58, 13.6], [4.91, 14.61, 5.82], [9.68, 10.72, 5.66], [9.78, 13.93, 14.41], [14.57, 6.27, 4.24], [4.77, 3.55, 12.54], [2.05, 0.4, 8.8], [5.17, 5.73, 11.73], [7.74, 10.45, 8.59], [5.14, 5.35, 7.35], [10.32, 7.9, 2.74], [8.73, 7.61, 10.88], [6.08, 12.59, 6.09], [3.29, 2.34, 9.31], [12.02, 4.96, 12.9], [11.92, 6.96, 5.85], [3.02, 8.85, 13.0], [7.37, 5.68, 10.72], [1.92, 12.57, 2.38], [12.01, 6.87, 1.31], [10.82, 7.19, 9.76], [3.29, 5.13, 4.23], [14.16, 1.74, 10.26], [1.76, 11.88, 10.79], [4.17, 2.7, 1.22], [11.44, 0.53, 1.38], [11.2, 10.54, 7.47], [2.14, 9.71, 15.06], [10.9, 3.74, 11.13], [2.08, 3.97, 10.51], [4.94, 1.83, 10.9], [1.97, 14.29, 10.84], [14.55, 10.4, 9.03], [4.0, 11.53, 2.8], [11.74, 8.25, 7.84], [2.27, 14.9, 2.74], [14.04, 13.97, 3.53], [4.28, 3.16, 7.35], [4.48, 14.98, 3.54], [3.18, 6.06, 10.45]], "Te": [[10.51, 5.28, 14.98], [7.24, 1.81, 9.79], [12.07, 1.82, 5.14], [9.93, 11.31, 9.52], [3.83, 11.03, 11.99], [8.48, 12.97, 5.42], [10.68, 10.39, 3.37], [11.14, 0.98, 13.97], [0.15, 11.77, 3.96], [9.19, 8.12, 13.3], [13.56, 14.25, 1.08], [14.5, 11.13, 11.49], [2.52, 0.95, 0.48], [11.96, 14.13, 4.98], [13.32, 8.45, 4.33], [3.46, 7.04, 8.15], [1.44, 7.5, 11.6], [11.03, 2.63, 2.68], [5.63, 2.11, 3.18], [7.78, 10.63, 0.87], [2.42, 3.23, 5.69], [5.63, 13.29, 2.04], [8.39, 3.5, 11.89], [13.27, 11.95, 7.49], [7.28, 11.79, 12.0], [11.63, 1.43, 10.35], [7.4, 14.05, 13.62], [4.24, 14.68, 11.94], [12.51, 7.16, 11.66], [13.84, 3.57, 13.69], [8.12, 8.96, 6.57], [8.01, 7.99, 1.63], [14.74, 0.7, 8.04], [9.82, 6.26, 4.6], [7.51, 5.41, 8.19], [0.52, 8.28, 1.24], [13.54, 5.03, 6.21], [13.15, 8.69, 15.0], [2.82, 13.87, 6.99], [10.98, 11.88, 13.57], [0.45, 0.85, 4.16], [10.92, 4.81, 8.87], [4.57, 10.78, 5.15], [6.66, 8.95, 10.29], [13.82, 5.21, 2.08], [6.06, 3.01, 14.63], [4.08, 9.32, 1.6], [14.22, 8.02, 8.33], [1.63, 12.2, 14.95], [1.84, 7.15, 4.61], [0.08, 0.33, 12.14], [14.74, 4.22, 9.92], [9.55, 13.98, 1.86], [2.3, 3.58, 13.03], [5.08, 7.45, 13.62], [6.22, 1.5, 6.83], [5.85, 12.14, 8.55], [1.9, 10.76, 8.53], [5.6, 5.86, 4.92], [2.99, 4.9, 1.75]]}}, "density": {"method": "The volume that VASP's r²SCAN+rVV10 gave after the learned potential's quench.", "known_error": "It was about 4% under the measured density in 32 chalcogenide glasses and films.", "g_per_cm3": 4.27}, "thermal_conductivity": {"method": "Calculated by the harmonic theory of Allen and Feldman, in r²SCAN+rVV10 without spin, by our plane-wave PAW DFT code. That relaxed the cell's atoms again at its volume, to 0.003 eV/Å, and found its force constants by perturbation theory, at 300 eV and Γ. They were interpolated to 4×4×4 wavevectors, with the long-ranged forces of the Born charges. A mode's diffusivity sums its couplings to the others by the heat flux, and we gave that sum's delta function a Gaussian's standard deviation of 0.38 meV, which is four spacings of the lower half of the modes. The modes have Bose–Einstein statistics, and the structure is frozen at every temperature. Anharmonicity, the long free paths of sound waves, any electrons' heat and a film's interfaces are left out.", "known_error": "It usually reads low, and it failed its check on changes. For about 35 chalcogenide glasses and films at room temperature, it gave a median of about 0.75 of the measured value, and 0.6 to 1.15 for eight in ten. Most bulk selenides read about 0.7, as did Ge₂Sb₂Te₅, the best-measured film, while one laboratory's films and two Te-rich glasses mostly read high. It followed the changes among bulk Ge–Ga–Se glasses, but among like tellurides it did worse than assuming none. Other temperatures are unchecked, and many such glasses soften or crystallise below 600 K.", "at_300_k_w_per_m_k": 0.125, "along_x_y_and_z_at_300_k_w_per_m_k": [0.128, 0.115, 0.132], "by_temperature_w_per_m_k": {"100 K": 0.109, "150 K": 0.117, "200 K": 0.121, "250 K": 0.124, "300 K": 0.125, "400 K": 0.127, "500 K": 0.128, "600 K": 0.128}}, "dielectric_response": {"method": "Perturbation theory in r²SCAN+rVV10 by our DFT code, on one shifted k-point, with the ions' part from the harmonic modes at Γ. One soft mode can dominate that part in a cell.", "known_error": "These weren't checked against measurements, and defect levels in a quenched cell's gap can inflate them. In 99 chalcogenide cells the electronic constant was a median 6% above that of a method in VASP, and the static one 9%. In this cell, the program warned that the k-points may be too few for this response.", "electronic_dielectric_constant": 9.08, "static_dielectric_constant": 11.5, "mean_born_charges_e": {"Si": 1.42, "Te": -0.94}}, "run_times": ["r²SCAN+rVV10 relaxation, perturbation theory with a field and Allen–Feldman sums in our DFT code (100 atoms): 935 s on 16 vCPUs (AMD EPYC)."]}